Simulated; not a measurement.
{"formula": "Ag2ZnSnS4", "space_group": "I-4", "property": "surface energy and band edges", "of": {"face": "(1 0 1)", "terminations": ["half a plane of Ag, with S at 0.76 Å and Zn at 1.28 Å beneath it as cut", "half a plane of Ag, with S at 0.59 Å beneath it as cut"]}, "method": {"name": "r²SCAN on a slab", "program": "dft"}, "notes": ["The cut leaves half of one plane on each side, and a face that ends in a whole plane can have very different values.", "The cut breaks 8.4 Ag–S (2.55 to 2.56 Å) and 2.8 Zn–S (2.34 Å) bonds per nm², for the two new faces together.", "The slab's two sides differ, so its energy and stress are their means, and any pair of numbers is in the order of the terminations.", "The slab is bare and stoichiometric. A learned potential (PET-OMat) chose its cut.", "The values leave out spin–orbit coupling.", "The remaining notes are on the crystal's structure and ground state.", "r²SCAN puts Cu's and Ag's filled d levels too high, so such a compound's gap is typically 0.6 to 1.1 eV too narrow, and can close."], "caution": "Some of these results are doubtful; see the notes after them.", "structure": {"cell": {"a": 5.818, "c": 10.861}, "sites": [["Ag", "2a", 0, 0, 0], ["Ag", "2c", 0, 0.5, 0.25], ["Zn", "2b", 0, 0, 0.5], ["Sn", "2d", 0, 0.5, 0.75], ["S", "8g", 0.2238, 0.2448, 0.6213]], "relaxed_in": "r²SCAN", "starting_structure": "a calculated one from the Alexandria database", "slab": {"atoms": 64, "thickness_A": 20.5, "surface_cell": {"a": 6.81, "b": 10.68, "gamma": 99.9}}}, "values": {"mean_surface_energy_J_per_m2": null, "ionisation_energy_eV": null, "electron_affinity_eV": null}, "ground_state": {"method": "r²SCAN", "program": "dft", "energy_above_hull_meV_per_atom": 0, "magnetic_order": "none"}, "notes_on_the_results": {"notes": ["As cut, the slab seems to have an electric field inside, from a polar cut or from charge that passes between its sides, and it wasn't relaxed. Another termination of this face needn't have one. Such a field tilts a slab's levels, and makes its energy depend on its thickness. So its figures are unreliable, and none is given as a value."], "on_the_method": {"known_error": "None applies, since it gives no value."}}, "run_times": {"this_property": ["The learned potential PET-OMat, first guess at the structure, which DFT may not use (8 atoms): 7 s on 4 vCPUs (AMD EPYC).", "The learned potential PET-OMat, screening and relaxations of candidate slabs, 5 runs (at most 128 atoms): from 51 s (1 face) to 3.2 min (14 faces) on 16 vCPUs, summing to 7.8 min.", "r²SCAN single point, 31 runs: from 21 s (16 atoms, 112 k-points) to 12 min (80 atoms, 40 k-points, cell with vacuum) on 16 vCPUs, summing to 64 min.", "r²SCAN single point, 5 runs: from 27 s (8 atoms, 225 k-points) to 65 s (48 atoms, 4 k-points, cell with vacuum) on 4 vCPUs (Intel Xeon), summing to 3.4 min.", "r²SCAN relaxation in a fixed cell, 4 runs (cell with vacuum): from 42 s (48 atoms, 9 k-points, 6 steps) to 91 s (48 atoms, 12 k-points, 7 steps) on 16 vCPUs, summing to 4.2 min.", "r²SCAN single point with band energies, 2 runs (cell with vacuum): 44 s (48 atoms, 15 k-points, bands at 22 k-points) and 2.7 min (64 atoms, 16 k-points, bands at 20 k-points) on 16 vCPUs.", "r²SCAN single point with band energies, 2 runs (8 atoms, bands at 1 k-point): 9 s (75 k-points) and 11 s (5×5×5 k-mesh) on 4 vCPUs (Intel Xeon).", "HSE06 single point with band energies (8 atoms, 75 k-points, bands at 1 k-point): 18 s on 16 vCPUs (Intel Xeon).", "HSE06 single point, 2 runs (cell with vacuum): 74 s (48 atoms, 4 k-points) and 2.1 min (32 atoms, 6 k-points) on 16 vCPUs.", "Together these used 23 vCPU-hours.", "These runs were for 8 cuts of its faces together."]}}